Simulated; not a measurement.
{"title": "Selective deposition: Ru(tmm)(CO)₃ [tricarbonyl(trimethylenemethane)ruthenium] on a layer of the inhibitor CF₃COOH [trifluoroacetic acid] on bare Ru(0001)", "layer": {"each_molecule_binds_by": "CF₃COOH → C₂O₂F₃* + ½ H₂", "molecules_in_the_full_cell": 10, "molecules_per_nm2": 6.3, "note": "The layer is taken as given here, whether or not it would form and last at a process's temperature."}, "notation": "A star marks what is bound to the surface, and an inhibitor's group is written as its formula in square brackets.", "series": [{"series": "Selective deposition: Ru(tmm)(CO)₃ [tricarbonyl(trimethylenemethane)ruthenium] on a layer of CF₃COOH [trifluoroacetic acid] on each surface", "what_changes": "the surface"}, {"series": "Selective deposition: each precursor on a layer of CF₃COOH [trifluoroacetic acid] on bare Ru(0001)", "what_changes": "the precursor"}, {"series": "Selective deposition: Ru(tmm)(CO)₃ [tricarbonyl(trimethylenemethane)ruthenium] on a layer of each inhibitor on bare Ru(0001)", "what_changes": "the inhibitor"}], "method": {"slab": "The slab was cut from the bulk crystal, with 4 atomic layers. The lowest 2 are held at the bulk's places. Its pattern was then repeated in a wider cell. Learned potentials proposed the layer's packing. For this record DFT relaxed all but the 50 held atoms of the slab's 170 (Ru₁₀₀C₂₀O₂₀F₃₀), in a periodic cell of 13.49 by 13.49 Å at 120° (1.57 nm²) that is 30 Å high. Those atoms and that height are the full layer's.", "dft": "Plane-wave PAW DFT, with a cutoff of 570 eV (around which the plane waves fade out), a 2×2 mesh of k-points shifted from Γ by 0.5 and 0.5 of a step, Gaussian smearing of 0.2 eV and a dipole correction. Each gas is one molecule in a box, at the same cutoff. Structures were converged on r²SCAN+rVV10's own forces, to 0.05 eV/Å, or at worst 0.1, unless a doubt says otherwise, by our optimiser, in which a learned potential only chooses the next point. Each energy is then a single point with a search for lower electronic states, magnetic ones included. The values in optB88-vdW and rev-vdW-DF2 are such single points on r²SCAN+rVV10's structures, and not those methods' own minima or saddles.", "search": "The structures were proposed by the potential PET-MAD (PET-MAD-S 1.6, learned from r²SCAN without spin), with D3(BJ) added. For binding, the whole precursor was dropped on the layer from up to 30 starts, and the lowest were briefly annealed with the layer. A reaction's own start counts as bound too, unless the potential's way in to it has a hump that would hinder it. A lower start behind such a hump is noted, or listed as a reaction if it binds by over 1.8 eV. Each search's energies count from the lowest, in DFT, of a few forms of the layer alone, among them any lower one that it had itself made. These reactions were searched, unless a note says otherwise: up to three sorts with the face itself, at the roomiest places that the layer leaves, and the likeliest of a few sorts of attack on the inhibitor. For each, the precursor was lowered into the layer from up to 30 starts, held with its bonds half made, and annealed. The lowest structures were climbed to saddles, or scanned along those bonds. Where the top was low, the precursor was also drawn back out by stages, to look for a higher point on its way in. DFT then converged the best path's top and its products, but didn't follow the path between them. A saddle has a negative curvature in DFT along the reacting bonds, and may have soft unstable motions besides. Where none was reached, the top is a structure that springs held, without the springs' energy, which can lie above or below the true saddle. Where the way in has a top too, the values are for the one whose free energy at 500 K is estimated to be higher, and each rate takes whichever is higher by its own method and temperature. A second learned potential also annealed some of the best structures, and its structure is used where DFT found that clearly lower. A lower pose or path, or another reaction altogether, may exist.", "states": "All of these are r²SCAN+rVV10's, unless a key names another method. An atom's number is its place in the cell, and a bonded neighbour is any atom within about 1.3 times the sum of the covalent radii, which at a saddle can be a mere contact. Energies count from the surface before the step, with any arriving gas far away. Atoms' moments are Hirshfeld's. The dipole is the whole cell's, and is positive where its positive end is on top. The room above a site is the mean distance to the inhibitors' nearest heavy atom from points 1.5, 3 and 4.5 Å above it, each counted up to 6 Å. Positions are those of the precursor and the atoms that hold it, with the vacuum along +z.", "rates": "Rates are by transition-state theory, from each named method's energies on r²SCAN+rVV10's structures, with a value for each temperature. The spread is the range of the methods' logarithms. rev-vdW-DF2 and optB88-vdW are close kin, so their agreement shows little. Gases are ideal, with their translation, rigid rotation, symmetry number and spin. Estimated vibrations come from a rule of ours, which turns a gas's rigid motions into soft vibrations and is fitted to calculated ones, so their prefactors are only typical ones. On 919 calculated states, most of them outside that fit, it misses the free energy's thermal part by 12% on average (about 13-fold in a rate at 280 °C), and by far more with bulky ligands, so it's shifted to match a like calculated state where there is one. For a bulky precursor that is bonded or reacting on an insulator's layer, that shift instead comes from fits of ours to how tightly its structure is held, made on about 4,000 calculated states. With each face left out in turn, they miss those states' thermal part by 5% on average (about threefold in a rate at 250 °C). They're less sure in the most crowded states, and at a top that is no saddle. On a conductor's layer the same fits are used, and are less sure, since they were made on insulators. They're corrected there by half of their mean miss on the clean face, for that precursor or else for others. Every site is taken to cover 0.2 nm², to match the calculated one, to ignore its neighbours and to trap each molecule that strikes it while it's empty. Desorption follows from that by detailed balance. “At once” marks a constant over kT/h, about 10¹³ s⁻¹, where this theory fails and no spread is given. A reaction's rate is how fast an unreacted site is converted for good, if that were its only reaction. A product can fall back until its by-product leaves, or until a further step uses it up, which is assumed to take a second. Only the time that a site spends unreacted is counted, so a rate can exceed that step's. An H atom that splits off an arriving molecule on a metal is assumed not to return. The rate includes the wait for a molecule, so it can't exceed the collisions, and methods that all reach that limit may still differ on the barrier. Tunnelling, other conformers and a weakly bound molecule's free gliding are left out, so the spread isn't the whole error. These are single steps on an ideal face, and not rates of growth. An unbonded top on the way in has a loose molecule's estimate, plus 0.14 eV at 500 K, which is the mean excess of six such tops' own vibrations on oxides."}, "known_errors": ["This method's transition states missed our check against measurements: r²SCAN+rVV10 put 18 of 19, mostly of small molecules on silicon and metals, lower against the gas than experiments do, and was off by 0.38 eV on average (76% of their mean size, or 3.7 decades in a rate at 250 °C), and rev-vdW-DF2 by 0.30 eV (59%). A second check judged r²SCAN+rVV10's mean errors by pass marks that we fixed beforehand. Its measurements are mostly of small molecules, and its desorptions mostly of weakly bound ones, near 200 K. The 55 free-energy barriers to desorption from metals were 22% off, mostly too high, which passes, but is no better than guessing one value for all (rev-vdW-DF2 was 30% off, mostly too low, and misses). Without Au and Ag r²SCAN+rVV10's error is 32%, which would miss. The 31 on bare oxides and graphite were 18% off, which passes (rev-vdW-DF2 was 29% off, and misses). The 20 prefactors of desorption were 1.5 decades off, mostly too high, which only just passes, but is no better than guessing one value for all. The 16 free-energy barriers to a first reaction on metals were 26% off, mostly too low, which misses (rev-vdW-DF2 was 26% off, mostly too low, and misses). The 14 free-energy barriers to a layer's decomposition on metals were 51% off, mostly too high, which misses, and is no better than guessing one value for all (rev-vdW-DF2 was 50% off, and misses). The worst was four times too high, in a perfect layer that left its fragments no free site, and 3 more layers gave no value. The 10 chances that a precursor reacts at a collision were 4.2 decades off, too high in 8, which misses, and is no better than guessing one value for all (rev-vdW-DF2 was 4.0 decades off, too high in 8, and misses). About half of those references are our estimates from the dose that saturates a face, whereas the calculation is for its best site. The 12 chances that H₂ or CH₄ reacts at a collision with a metal were 1.6 decades off, too high in 12, which passes (rev-vdW-DF2 was 1.0 decades off, too high in 10, and passes). The 43 full layers' densities were 27% off, which misses. On metals the outcome was right for 42 of 43 molecules that react on heating, and 18 of 27 that leave whole, which misses. Another 5 of its slowest cases hadn't ended. No rate was checked for a precursor of Mo, Ru or Hf, on a native oxide, or for any precursor on a layer.", "The layer is one packing in a small periodic cell, on an ideal slab, and a missing molecule repeats in every cell. A real layer has a range of gaps, and boundaries and dirt, and can spread aside to make room. A co-reactant can also change it, as by hydrolysing a silane's remaining ligands. So these numbers don't say whether a real film grows. No barrier in a layer has been checked against a measurement.", "Forty cases on layers were searched again, from another seed and with twice the effort. In r²SCAN+rVV10, 76 bound states moved by 0.06 eV on average (5% of the binding), and three were lower by 0.2 to 0.9 eV. 126 reactions' tops moved by 0.15 eV (13% of their mean distance from the gas's level): 12 were lower by 0.2 to 1.3 eV, and 14 higher by 0.2 to 1.0. So the fastest rate at 250 °C moved over a hundredfold on 17 of 75 faces. Both searches share their potentials and their rules for sites, and can miss the same path.", "Outside the rates, energies are electronic ones, extrapolated to no smearing, with no zero-point, thermal or entropy terms and no spin–orbit coupling. They hold for this slab and coverage, and the slab's size wasn't varied for this case.", "These are calculated steps on ideal slabs, and no forecast of whether or where a film grows, even where the methods agree. A rule that we built on such steps called 22 of 50 published cases of selective deposition rightly (44%), where always saying “no selectivity” gets 25."], "on_the_full_layer": {"the_layer_alone": {"room_above_the_roomiest_site_Å": 1.7, "work_function_eV": 6.09, "dipole_e_Å": -0.88}, "binding": {"value": {"quantity": "adsorption energy of the whole precursor, which is negative where it binds", "eV": {"r²SCAN+rVV10": -0.36, "optB88-vdW": -0.45, "rev-vdW-DF2": -0.27}, "agreement": "The slab's 3 methods with dispersion agree on the sign, and span 0.18 eV, or 50% of r²SCAN+rVV10's value."}, "held_by": "no bond or hydrogen bond, going by distances", "shortest_distances_Å": {"its C to an inhibitor's F": 3.08}, "height_of_its_Ru_above_the_undisturbed_layer's_highest_heavy_atom_Å": 4.2, "bader_charge_of_the_bound_molecule_e": 0.03}, "reactions": [{"sort": "scission of its Ru–CO bond", "equation": "Ru(tmm)(CO)₃ → Ru(tmm)(CO)₂* + CO*"}, {"sort": "scission of one of its C–H bonds", "equation": "Ru(tmm)(CO)₃ → C₇H₅O₃Ru* + H*, by C–H scission"}, {"sort": "an attack at a lone pair of the inhibitor's O", "equation": "[C₂F₃O₂]* + Ru(tmm)(CO)₃ → [C₂F₃O₂]Ru(tmm)(CO)₂* + CO", "outcome": "DFT converged a saddle, which in the learned potential leads from the whole precursor to the products.", "doubts": ["Its way in between the inhibitors wasn't followed all the way from the gas, and may have a higher point."], "values": [{"quantity": "energy of the saddle, from the layer and the gas apart", "eV": {"r²SCAN+rVV10": 2.73, "optB88-vdW": 2.57, "rev-vdW-DF2": 3.05}, "agreement": "The slab's 3 methods with dispersion agree on the sign, and span 0.48 eV, or 18% of r²SCAN+rVV10's value."}, {"quantity": "barrier, from the bound precursor to the saddle", "eV": {"r²SCAN+rVV10": 3.09, "optB88-vdW": 3.02, "rev-vdW-DF2": 3.32}, "agreement": "The slab's 3 methods with dispersion span 0.30 eV, or 10% of r²SCAN+rVV10's value."}, {"quantity": "reaction energy with all the products on the surface, from the layer and the gas apart", "eV": {"r²SCAN+rVV10": 2.24, "optB88-vdW": 2.05, "rev-vdW-DF2": 2.47}, "agreement": "The slab's 3 methods with dispersion agree on the sign, and span 0.42 eV, or 19% of r²SCAN+rVV10's value."}, {"quantity": "reaction energy with its last product in the gas, from the layer and the gas apart", "eV": {"r²SCAN+rVV10": 2.38, "optB88-vdW": 2.23, "rev-vdW-DF2": 2.59}, "agreement": "The slab's 3 methods with dispersion agree on the sign, and span 0.36 eV, or 15% of r²SCAN+rVV10's value."}], "states": [{"state": "the reaction's top", "energy_eV": 2.73, "lengths_Å": {"Ru171–O101": 2.3, "Ru171–C182": 2.97}, "height_of_its_Ru_above_the_undisturbed_layer's_highest_heavy_atom_Å": 1.7, "bonded_neighbours_Å": {"O101": "C102 1.24, Ru171 2.30", "Ru171": "C184 1.81, C186 1.89, C175 2.13, C173 2.19, C172 2.31, O101 2.30", "C182": "O183 1.13"}, "bader_charges_e": {"O101": -1.19, "Ru171": 0.96, "C182": 1.19}, "moments_muB": {"cell": -0.68, "O101": 0.0, "Ru171": -0.06, "C182": -0.03}, "work_function_eV": 4.91, "dipole_e_Å": 0.14}, {"state": "the products on the surface", "energy_eV": 2.24, "lengths_Å": {"Ru171–O101": 2.31, "Ru171–C182": 5.69}, "height_of_its_Ru_above_the_undisturbed_layer's_highest_heavy_atom_Å": 1.7, "bonded_neighbours_Å": {"O101": "C102 1.23, Ru171 2.31", "Ru171": "C184 1.88, C186 1.89, C173 2.08, C175 2.15, C172 2.28, C174 2.29, O101 2.31", "C182": "O183 1.13"}, "bader_charges_e": {"O101": -1.18, "Ru171": 0.94, "C182": 1.22}, "work_function_eV": 5.7, "dipole_e_Å": -0.55}, {"state": "the surface without what leaves", "energy_eV": 2.38, "lengths_Å": {"Ru171–O101": 2.31}, "height_of_its_Ru_above_the_undisturbed_layer's_highest_heavy_atom_Å": 1.7, "bonded_neighbours_Å": {"O101": "C102 1.23, Ru171 2.31", "Ru171": "C184 1.89, C186 1.89, C173 2.08, C175 2.15, C172 2.28, C174 2.29, O101 2.31"}, "bader_charges_e": {"O101": -1.18, "Ru171": 0.94}, "work_function_eV": 5.71, "dipole_e_Å": -0.56}], "positions_Å": {"the reaction's top": "O101 11.10 -1.38 16.74; C102 10.98 -1.00 15.58; Ru171 11.11 -0.98 19.00; C172 11.74 -3.14 19.53; C173 10.65 -2.68 20.31; C174 9.33 -3.01 19.97; C175 10.91 -1.47 21.07; H176 12.74 -3.09 19.94; H177 11.58 -3.89 18.77; H178 8.50 -2.59 20.53; H179 9.11 -3.75 19.22; H180 10.07 -1.01 21.58; H181 11.84 -1.41 21.62; C182 8.22 -0.34 19.11; O183 7.54 0.02 19.93; C184 12.85 -0.59 19.36; O185 13.92 -0.36 19.69; C186 10.76 0.87 19.13; O187 10.64 1.99 19.34"}}], "rates": {"celsius": [150, 250, 350], "gas_pressure_Pa": 10, "log10_collisions_with_a_site_per_second": [4.2, 4.2, 4.1], "the_whole_molecule": {"vibrations": "estimated", "entropy_of_adsorption_J_per_mol_K_at_250_C_and_1_bar": -184, "desorption": {"log10_rate_constant_per_second": {"r²SCAN+rVV10": ["at once", "at once", "at once"], "rev-vdW-DF2": ["at once", "at once", "at once"], "optB88-vdW": ["at once", "at once", "at once"]}}, "log10_share_of_sites_taken_if_it_did_not_react": {"r²SCAN+rVV10": [-10.4, -11.0, -11.4], "rev-vdW-DF2": [-11.5, -11.9, -12.2], "optB88-vdW": [-9.3, -10.2, -10.7], "spread": [2.2, 1.7, 1.5]}}, "reactions": [{"equation": "Ru(tmm)(CO)₃ → Ru(tmm)(CO)₂* + CO*"}, {"equation": "Ru(tmm)(CO)₃ → C₇H₅O₃Ru* + H*, by C–H scission"}, {"equation": "[C₂F₃O₂]* + Ru(tmm)(CO)₃ → [C₂F₃O₂]Ru(tmm)(CO)₂* + CO, where the inhibitor's group is in square brackets", "vibrations": "estimated", "over_its_transition_state_from_the_bound_molecule": {"log10_prefactor_per_second_at_250_C": 12.9, "arrhenius_activation_energy_eV_at_250_C": {"r²SCAN+rVV10": 2.98, "rev-vdW-DF2": 3.21, "optB88-vdW": 2.91}, "log10_rate_constant_per_second": {"r²SCAN+rVV10": [-22.6, -15.8, -11.2], "rev-vdW-DF2": [-25.3, -18.0, -13.0], "optB88-vdW": [-21.7, -15.1, -10.6], "spread": [3.6, 2.9, 2.4]}}, "log10_reverse_rate_constant_per_second": {"r²SCAN+rVV10": [6.3, 7.4, 8.2], "rev-vdW-DF2": [5.3, 6.6, 7.5], "optB88-vdW": [6.0, 7.1, 7.9], "spread": [1.0, 0.8, 0.7]}, "desorption_of_its_by_product": "at once", "log10_chance_that_a_colliding_molecule_reacts_before_it_leaves": {"r²SCAN+rVV10": [-37.2, -31.0, -26.8], "rev-vdW-DF2": [-41.0, -34.1, -29.3], "optB88-vdW": [-35.3, -29.4, -25.5], "spread": [5.7, 4.7, 3.8]}, "log10_rate_per_site_per_second_if_it_were_the_only_reaction": {"r²SCAN+rVV10": [-33.0, -26.8, -22.6], "rev-vdW-DF2": [-36.8, -29.9, -25.2], "optB88-vdW": [-31.0, -25.3, -21.3], "spread": [5.8, 4.6, 3.9]}}]}}, "on_the_layer_with_one_molecule_missing": {"the_layer_alone": {"room_above_the_roomiest_site_Å": 2.3, "work_function_eV": 6.07, "dipole_e_Å": -0.86}, "binding": {"value": {"quantity": "adsorption energy of the whole precursor, which is negative where it binds", "eV": {"r²SCAN+rVV10": -0.35, "optB88-vdW": -0.44, "rev-vdW-DF2": -0.25}, "agreement": "The slab's 3 methods with dispersion agree on the sign, and span 0.19 eV, or 54% of r²SCAN+rVV10's value."}, "held_by": "no bond or hydrogen bond, going by distances", "shortest_distances_Å": {"its C to an inhibitor's F": 2.99}, "height_of_its_Ru_above_the_undisturbed_layer's_highest_heavy_atom_Å": 3.8, "bader_charge_of_the_bound_molecule_e": 0.03}, "reactions": [{"sort": "scission of its Ru–CO bond", "equation": "Ru(tmm)(CO)₃ → Ru(tmm)(CO)₂* + CO*", "outcome": "Its products didn't keep their bonds as DFT relaxed them."}, {"sort": "scission of one of its C–H bonds", "equation": "Ru(tmm)(CO)₃ → C₇H₅O₃Ru* + H*, by C–H scission"}, {"sort": "an attack at a lone pair of the inhibitor's O", "equation": "[C₂F₃O₂]* + Ru(tmm)(CO)₃ → [C₂F₃O₂]Ru(tmm)(CO)₂* + CO"}], "rates": {"celsius": [150, 250, 350], "gas_pressure_Pa": 10, "log10_collisions_with_a_site_per_second": [4.2, 4.2, 4.1], "the_whole_molecule": {"vibrations": "estimated", "entropy_of_adsorption_J_per_mol_K_at_250_C_and_1_bar": -184, "desorption": {"log10_rate_constant_per_second": {"r²SCAN+rVV10": ["at once", "at once", "at once"], "rev-vdW-DF2": ["at once", "at once", "at once"], "optB88-vdW": ["at once", "at once", "at once"]}}, "log10_share_of_sites_taken_if_it_did_not_react": {"r²SCAN+rVV10": [-10.5, -11.1, -11.5], "rev-vdW-DF2": [-11.6, -12.0, -12.3], "optB88-vdW": [-9.5, -10.3, -10.8], "spread": [2.1, 1.7, 1.5]}}, "reactions": [{"equation": "Ru(tmm)(CO)₃ → C₇H₅O₃Ru* + H*, by C–H scission"}, {"equation": "[C₂F₃O₂]* + Ru(tmm)(CO)₃ → [C₂F₃O₂]Ru(tmm)(CO)₂* + CO, where the inhibitor's group is in square brackets", "vibrations": "estimated", "over_its_transition_state_from_the_bound_molecule": {"log10_prefactor_per_second_at_250_C": 12.8, "log10_rate_constant_per_second": {"r²SCAN+rVV10": [-18.4, -12.5, -8.4], "rev-vdW-DF2": [-19.6, -13.4, -9.2], "optB88-vdW": [-16.6, -11.0, -7.2], "spread": [3.0, 2.4, 2.0]}}, "log10_rate_per_site_per_second_if_it_were_the_only_reaction": {"r²SCAN+rVV10": [-28.9, -23.5, -19.9], "rev-vdW-DF2": [-31.2, -25.5, -21.5], "optB88-vdW": [-26.1, -21.3, -18.0], "spread": [5.1, 4.2, 3.5]}}]}}, "run_times": ["annealing of the layer with the learned potential PET-MAD and D3(BJ), 2 runs (163 to 170 atoms): 371 to 521 s each on 16 vCPUs (AMD EPYC).", "search for the precursor's poses on the layer with the learned potential PET-MAD and D3(BJ), 2 runs (180 to 187 atoms): 636 to 1,037 s each on 16 vCPUs (AMD EPYC, Intel Xeon).", "search for the precursor's reaction in the layer with the learned potential PET-MAD and D3(BJ), 6 runs (180 to 187 atoms): 1,705 to 4,515 s each on 16 vCPUs (AMD EPYC, Intel Xeon).", "r²SCAN+rVV10 relaxation of a molecule in the DFT code, with the learned potential PET-MAD choosing the steps, 2 runs (2 to 17 atoms): 12 to 77 s each on 8 vCPUs (AMD EPYC).", "r²SCAN+rVV10 single point of a molecule in the DFT code, with a search for lower electronic states, 2 runs (2 to 17 atoms): 19 to 88 s each on 8 vCPUs (AMD EPYC).", "r²SCAN+rVV10 relaxation, with the learned potential PET-MAD choosing the steps, 16 runs (163 to 187 atoms): 155 to 2,240 s each on 16 vCPUs (AMD EPYC, Intel Xeon).", "anneals by molecular dynamics, and relaxations with a learned potential, and not DFT, 6 runs (180 to 187 atoms): 100 to 239 s each on one shared H100.", "a run of the DFT code that needed more memory, 17 runs (178 to 187 atoms): 898 to 4,072 s each on 16 vCPUs (AMD EPYC, Intel Xeon).", "r²SCAN+rVV10 single point, with a search for lower electronic states, 14 runs (178 to 187 atoms): 1,019 to 5,217 s each on 32 vCPUs (AMD EPYC, Intel Xeon).", "r²SCAN+rVV10 single point, with a search for lower electronic states, 2 runs (163 to 170 atoms): 3,146 to 5,128 s each on 16 vCPUs (AMD EPYC, Intel Xeon).", "r²SCAN+rVV10 held relaxation, with the learned potential PET-MAD choosing the steps, 3 runs (180 to 187 atoms): 436 to 1,632 s each on 16 vCPUs (AMD EPYC, Intel Xeon).", "r²SCAN+rVV10 search for a saddle in the DFT code, with the learned potential PET-MAD choosing the steps, 6 runs (180 to 187 atoms): 641 to 1,711 s each on 16 vCPUs (AMD EPYC, Intel Xeon).", "r²SCAN+rVV10 search for a saddle in the DFT code, with the learned potential PET-MAD choosing the steps (187 atoms): 1,918 s on 32 vCPUs (Intel Xeon).", "rev-vdW-DF2 single point, with a search for lower electronic states, 8 runs (163 to 187 atoms): 1,038 to 4,633 s each on 16 vCPUs (AMD EPYC, Intel Xeon).", "optB88-vdW single point, with a search for lower electronic states, 10 runs (163 to 187 atoms): 1,121 to 3,244 s each on 16 vCPUs (AMD EPYC, Intel Xeon).", "rev-vdW-DF2 single point of a molecule in the DFT code, with a search for lower electronic states, 2 runs (2 to 17 atoms): 11 to 53 s each on 8 vCPUs (AMD EPYC, Intel Xeon).", "optB88-vdW single point of a molecule in the DFT code, with a search for lower electronic states, 2 runs (2 to 17 atoms): 10 to 62 s each on 8 vCPUs (AMD EPYC, Intel Xeon).", "rev-vdW-DF2 single point, with a search for lower electronic states, 7 runs (180 to 187 atoms): 470 to 2,140 s each on 32 vCPUs (AMD EPYC, Intel Xeon).", "optB88-vdW single point, with a search for lower electronic states, 5 runs (180 to 187 atoms): 432 to 1,159 s each on 32 vCPUs (AMD EPYC, Intel Xeon)."]}